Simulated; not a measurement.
{"formula": "YScSe3", "space_group": "Pnma", "property": "relaxed structure and formation energy", "method": {"name": "r²SCAN", "program": "dft", "known_error": "On compounds other than oxides and halides in our tests, it missed measured formation enthalpies by 0.06 eV per atom and volumes by 1.6% on average. Its competing phases and elements may have used any of our builds. Put on one zero, their energies agreed within 0.13 meV per atom in nine of ten, but about one magnetic run in fifty ended in another state."}, "notes": ["A learned potential took the relaxation's first steps, and DFT finished it. No distortion of lower symmetry was looked for, except any that an order of spins or orbitals brings, so the crystal may be unstable against one.", "The hull is built from a list of measured and predicted phases of these elements, in the same method. Most of those were relaxed by a learned potential and then loosely by DFT, which in a few left the potential's cell as it was.", "In our tests the cohesive energies of 22 transition metals missed by 0.4 eV per atom on average, and a compound carries its elements' errors in proportion.", "A label such as Se1 counts that element's sites, in the structure's order.", "The formation energy is relative to hcp Y (ferromagnetic in r²SCAN, unlike the real metal; the moments lower that metal by about 40 meV per Y atom), hcp Sc (ferromagnetic in r²SCAN, unlike the real metal; the moments lower that metal by about 40 meV per Sc atom) and trigonal Se.", "Our list of phases has no other structure of this formula, so none was compared.", "The gap in r²SCAN is typically 20 to 30% too narrow, by our tests."], "values": {"formation_energy_eV_per_atom": -2.062, "energy_above_hull_meV_per_atom": 22, "cohesive_energy_eV_per_atom": 5.21, "band_gap_eV": 1.67, "gap_is_direct": false, "least_direct_gap_eV": 1.79, "density_g_per_cm3": 5.07, "volume_Å3_per_atom": 24.3, "magnetic_order": "none", "dimensions_of_bonding": 3, "is_polar": false, "nearest_neighbours_Å": {"Sc–Se": 2.65, "Y–Se": 2.85}, "neighbours": {"Y": "8 Se (6 at 2.85 to 3.02 and 2 at 3.56 Å) [1 more Se at 4.17 Å]", "Sc": "6 Se (2 at 2.65, 2 at 2.69 and 2 at 2.70 Å) [ScSe₆ octahedron]", "Se1": "2 Sc at 2.70 Å and 2 Y at 2.85 and 2.87 Å", "Se2": "2 Sc at 2.65 and 2.69 Å and 3 Y (1 at 2.90, 1 at 3.02 and 1 at 3.56 Å)"}, "shortest_distances_of_other_pairs_Å": {"Y–Sc": 3.82}, "lowest_mixture_of_other_formulas": [{"formula": "Sc2Se3", "space_group": "Fddd", "share_of_atoms": 0.5, "formation_energy_eV_per_atom": -1.97, "structure_is_from": "the Materials Project"}, {"formula": "Y2Se3", "space_group": "Fddd", "share_of_atoms": 0.5, "formation_energy_eV_per_atom": -2.198, "structure_is_from": "the Materials Project"}], "energy_above_that_mixture_meV_per_atom": 22}, "structure": {"cell": {"a": 7.321, "b": 9.966, "c": 6.662}, "sites": [["Y", "4c", 0.1065, 0.25, 0.4559], ["Sc", "4a", 0, 0, 0], ["Se", "4c", 0.4541, 0.25, 0.6476], ["Se", "8d", 0.1824, 0.5712, 0.6731]], "relaxed_in": "r²SCAN", "before_relaxation": {"source": "a calculated one from the Alexandria database", "space_group": "Pnma", "cell": {"a": 7.357, "b": 9.989, "c": 6.674}, "sites": [["Y", "4c", 0.1095, 0.25, 0.4545], ["Sc", "4a", 0, 0, 0], ["Se", "4c", 0.4557, 0.25, 0.6482], ["Se", "8d", 0.1813, 0.5712, 0.6712]]}}, "notes_on_the_results": {"notes": ["Through its 8 Se, Y shares faces with 2 Sc, edges with 4 Y and 4 Sc, and corners with 6 Y and 2 Sc. Through its 6 Se, Sc shares faces with 2 Y, edges with 4 Y, and corners with 2 Y and 6 Sc (Sc–Se–Sc 135 to 136°).", "No moments survive from a start with parallel spins.", "The band gap is indirect, from Γ to the zone-boundary point k = (0.5, 0, 0.5). The least direct gap lies at Γ. Here k is in the reciprocal axes of the conventional cell."]}, "run_times": {"relaxation_and_ground_state": ["The learned potential PET-MAD, first guess at the structure, which DFT may not use (20 atoms): 11 s on 4 vCPUs (Intel Xeon).", "r²SCAN single point, 2 runs (20 atoms): 29 s (24 k-points, spin-polarised) and 33 s (90 k-points) on 4 vCPUs (AMD EPYC).", "r²SCAN relaxation (20 atoms, 24 k-points, 5 steps): 11 s on 16 vCPUs (AMD EPYC).", "r²SCAN single point with band energies (20 atoms, 24 k-points, bands at 58 k-points): 19 s on 16 vCPUs (AMD EPYC).", "r²SCAN single point with band energies (20 atoms, 24 k-points, bands at 15 k-points): 22 s on 4 vCPUs (AMD EPYC).", "Together these used 14 vCPU-minutes."]}}